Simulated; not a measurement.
{"material": "P6₃/mmc ZrNi₃(0001) on Fm-3m NdTe(100)", "family": "joints between two conductors", "design": {"substrate": "NdTe", "film": "ZrNi3", "fit": 1}, "method": "One abrupt interface between two stoichiometric slabs in vacuum, at 0 K, with the film strained to the substrate. Indices are on the axes of each space group's standard setting. Each crystal was relaxed beforehand in r²SCAN+rVV10 in VASP. The learned potential PET-MAD ranked its faces and endings, and with D3 chose the arrangement, and but for magnetic metals and some other magnets set the film's thinning and inner displacements and each slab's far face, which DFT holds as they are. r²SCAN+rVV10 in our DFT code (PAW, 480 eV, dipole correction) relaxed up to 6 Å on each side of the interface, and the same atoms of each slab alone, for up to three pairs of endings. The values are those of the pair with the highest work of separation less the cost of its two cuts, which is the potential's less what the bare slabs gain in DFT.", "check_against_measurements": {"summary": "The works were compared with published values for 30 pairs. The 6 pairs of solid elements, whose values rest on estimated surface energies, were 0.27 J/m² off (root mean square), but the 24 of a metal on a carbide, nitride or boride, mostly measured as liquid drops and then raised by 28% (the median by which the solid metals' calculated surface energies exceed their liquids' measured surface tensions), were 1.3 J/m² too high on average, and their differences hardly beat predicting none (1.15 against 1.26 J/m²). The work functions of 41 faces, nearly all of elements, were 0.31 eV off, and 0.11 eV too low on average. Works between other compounds, and the distance, are unchecked. About a fifth of the library was added after this comparison: most of its magnets, ordered alloys and semimetals, every crystal of over 24 atoms, and those with Pr, Nd or a noble gas.", "properties": {"work of separation": {"bar": "missed, with an error in a change of 1.18 J/m², against a bar of 0.45 and 1.44 for predicting no change", "least_change_taken_as_resolved": "1.45 J/m²"}, "contact potential": {"bar": "missed, with an error in a change of 0.41 eV, against a bar of 0.30 and 0.82 for predicting no change", "least_change_taken_as_resolved": "0.45 eV"}}}, "warnings": ["The 4f electrons of Nd are held in the core, as for a trivalent atom, by pslibrary's PAW files with an added f projector that was set by agreement with VASP.", "Nothing tests how far the two crystals would react in time, or whether this interface could be grown. Other faces, endings or oxygen contents can give very different values."], "substrate": {"formula": "NdTe", "space_group": "Fm-3m", "lattice_lengths_A": [6.339, 6.339, 6.339], "face": "(100)", "cells_in_the_ending": 1, "outer_planes_before_relaxing": "NdTe, NdTe at 3.2 Å", "on_the_relaxed_bare_face": "each element's outermost atom lies at a depth of 0.0 Å for Te and 0.5 Å for Nd", "bare_work_function_eV": 3.09}, "film": {"formula": "ZrNi3", "space_group": "P6_3/mmc", "lattice_lengths_A": [5.248, 5.248, 4.263], "face": "(0001)", "cells_in_the_ending": 1, "outer_planes_before_relaxing": "ZrNi₃, ZrNi₃ at 2.1 Å", "on_the_relaxed_bare_face": "each element's outermost atom lies at a depth of 0.0 Å for Zr and 0.0 Å for Ni", "note": "The lattice lengths are the unstrained crystal's, and the bare levels the strained film's.", "bare_work_function_eV": 4.72}, "fit": "5 cells of ZrNi₃(0001) on 6 of NdTe(100), with [1-100] along [011], in 120.5 Å² and 168 atoms; the film is strained by +2.5% and −1.4% in the plane and −0.4% along its normal", "values": {"work_of_separation_J_per_m2": 2.16, "shortest_distance_across_A": 2.6, "contact_potential_eV": 1.63}, "standard_errors": {}, "definitions": {"work_of_separation_J_per_m2": "The energy to part the interface into two relaxed slabs, with the film still strained.", "shortest_distance_across_A": "The shortest distance between an atom of the substrate and one of the film.", "contact_potential_eV": "The film's work function less the substrate's, on the bare faces that join."}, "search": ["the learned potential PET-MAD, with D3's dispersion, relaxed 32 placings, and has a work of separation of 2.18 J/m² for this one", "NdTe ends, before relaxing and in one cell of its face, in NdTe, NdTe at 3.2 Å", "ZrNi₃ ends, before relaxing and in one cell of its face, in ZrNi₃, ZrNi₃ at 2.1 Å", "the potential has no spin, and was given La in place of Nd"], "other_endings": [], "bonding": "shortest distance across 2.60 Å (Ni–Nd, the film's atom first); contacts within 1.17 times their covalent radii and 0.7 Å of both atoms' shortest: Ni–Nd 11.6 per nm² at 2.60–3.36 Å, Ni–Te 2.5 per nm² at 2.62–2.75 Å, Zr–Te 4.1 per nm² at 3.04–3.27 Å", "structure": {"cell_A": [[-8.965, 0.0, 0.0], [-4.482, -13.447, 0.0], [0.0, 0.0, 38.4]], "symbols": "Nd Te Nd Te Nd Te Nd Te Nd Te Nd Te Nd Te Nd Te Nd Te Nd Te Nd Te Nd Te Nd Te Nd Te Nd Te Nd Te Nd Te Nd Te Nd Te Nd Te Nd Te Nd Te Nd Te Nd Te Zr Ni Ni Ni Zr Ni Ni Ni Zr Ni Ni Ni Zr Ni Ni Ni Zr Ni Ni Ni Zr Ni Ni Ni Zr Ni Ni Ni Zr Ni Ni Ni Zr Ni Ni Ni Zr Ni Ni Ni Zr Ni Ni Ni Zr Ni Ni Ni Zr Ni Ni Ni Zr Ni Ni Ni Zr Ni Ni Ni Zr Ni Ni Ni Zr Ni Ni Ni Zr Ni Ni Ni Zr Ni Ni Ni Zr Ni Ni Ni Zr Ni Ni Ni Zr Ni Ni Ni Zr Ni Ni Ni Zr Ni Ni Ni Zr Ni Ni Ni Zr Ni Ni Ni Zr Ni Ni Ni Zr Ni Ni Ni Zr Ni Ni Ni Zr Ni Ni Ni", "substrate_atoms": 48, "positions_from_the_learned_potential_A": [[-6.72, -6.72, 7.99], [-8.96, -8.97, 7.54], [-8.96, -8.97, 10.9], [-6.72, -6.73, 11.08], [-6.71, -6.72, 14.14], [-8.95, -8.95, 14.32], [-8.82, -8.94, 17.89], [-6.71, -6.64, 17.29], [-6.72, -2.24, 7.99], [-8.96, -4.48, 7.54], [-8.96, -4.49, 10.9], [-6.72, -2.24, 11.08], [-6.7, -2.24, 14.25], [-8.94, -4.47, 14.3], [-8.93, -4.43, 17.81], [-6.68, -2.15, 17.59], [-11.2, -6.72, 7.99], [-4.48, -8.97, 7.54], [-4.48, -8.97, 10.9], [-11.2, -6.73, 11.08], [-11.18, -6.71, 14.25], [-4.45, -8.95, 14.33], [-4.59, -8.97, 17.86], [-11.16, -6.8, 17.58], [-2.24, -2.24, 7.99], [-4.48, -4.48, 7.54], [-4.48, -4.49, 10.9], [-2.24, -2.24, 11.08], [-2.23, -2.24, 14.14], [-4.46, -4.48, 14.3], [-4.45, -4.52, 17.81], [-2.23, -2.32, 17.27], [-6.72, -11.2, 7.99], [-4.48, -0.0, 7.54], [-4.48, -0.0, 10.9], [-6.72, -11.21, 11.08], [-6.71, -11.2, 14.11], [-8.95, -13.45, 14.32], [-4.32, -0.01, 17.9], [-6.72, -11.19, 17.21], [-11.2, -11.2, 7.99], [-8.96, -0.0, 7.54], [-8.96, -0.0, 10.9], [-11.2, -11.21, 11.08], [-11.19, -11.2, 14.24], [-8.94, -0.0, 14.33], [-4.6, -13.43, 17.86], [-11.17, -11.21, 17.46], [-3.84, -0.41, 30.86], [-1.58, -1.74, 30.83], [-3.84, -3.11, 30.83], [-1.58, -4.47, 30.83], [-2.31, -3.1, 28.76], [-4.61, -1.85, 28.78], [-2.25, -0.41, 28.78], [-9.09, -12.42, 28.78], [-3.84, -0.42, 26.67], [-1.53, -1.64, 26.65], [-3.92, -3.11, 26.65], [-1.53, -4.57, 26.65], [-2.31, -3.11, 24.55], [-4.62, -1.88, 24.54], [-2.23, -0.42, 24.54], [-9.1, -12.41, 24.54], [-3.84, -0.42, 22.45], [-1.55, -1.65, 22.41], [-3.9, -3.11, 22.42], [-1.56, -4.52, 22.39], [-2.32, -3.0, 20.3], [-4.6, -1.82, 20.32], [-2.29, -0.37, 20.3], [-9.08, -12.44, 20.38], [-8.32, -3.1, 30.86], [-6.07, -4.43, 30.83], [-8.32, -5.8, 30.83], [-6.07, -7.16, 30.83], [-6.79, -5.79, 28.76], [-9.09, -4.54, 28.78], [-6.73, -3.1, 28.78], [-9.09, -1.66, 28.78], [-8.32, -3.11, 26.67], [-6.02, -4.33, 26.65], [-8.4, -5.79, 26.65], [-6.02, -7.26, 26.65], [-6.79, -5.79, 24.55], [-9.1, -4.56, 24.53], [-6.72, -3.11, 24.54], [-9.1, -1.65, 24.55], [-8.31, -3.11, 22.44], [-6.04, -4.37, 22.39], [-8.38, -5.79, 22.42], [-6.03, -7.25, 22.41], [-6.8, -5.9, 20.31], [-9.08, -4.52, 20.37], [-6.8, -3.17, 20.17], [-9.06, -1.69, 20.33], [-8.32, -8.48, 30.86], [-6.07, -9.81, 30.83], [-8.32, -11.17, 30.83], [-6.07, -12.54, 30.83], [-6.79, -11.17, 28.76], [-9.09, -9.92, 28.78], [-6.73, -8.48, 28.78], [-9.09, -7.04, 28.78], [-8.32, -8.48, 26.67], [-6.02, -9.71, 26.65], [-8.4, -11.17, 26.65], [-6.02, -12.63, 26.65], [-6.79, -11.18, 24.56], [-9.1, -9.94, 24.54], [-6.72, -8.48, 24.54], [-9.1, -7.02, 24.54], [-8.33, -8.48, 22.45], [-6.04, -9.76, 22.42], [-8.35, -11.17, 22.43], [-6.04, -12.59, 22.42], [-6.79, -11.18, 20.25], [-9.08, -9.9, 20.38], [-6.78, -8.54, 20.3], [-9.08, -7.08, 20.32], [-3.84, -5.79, 30.86], [-10.55, -7.12, 30.83], [-3.84, -8.49, 30.83], [-10.55, -9.85, 30.83], [-11.28, -8.48, 28.76], [-4.61, -7.23, 28.78], [-2.25, -5.79, 28.78], [-4.61, -4.35, 28.78], [-3.84, -5.8, 26.67], [-10.5, -7.02, 26.65], [-3.92, -8.48, 26.65], [-10.5, -9.95, 26.65], [-11.27, -8.48, 24.54], [-4.61, -7.25, 24.55], [-2.24, -5.78, 24.54], [-4.62, -4.34, 24.53], [-3.83, -5.79, 22.44], [-10.49, -6.97, 22.41], [-3.94, -8.48, 22.45], [-10.5, -9.97, 22.42], [-11.27, -8.44, 20.46], [-4.58, -7.2, 20.33], [-2.32, -5.73, 20.17], [-4.59, -4.38, 20.38], [-3.84, -11.17, 30.86], [-10.55, -12.49, 30.83], [-8.32, -0.42, 30.83], [-6.07, -1.78, 30.83], [-6.79, -0.41, 28.76], [-4.61, -12.61, 28.78], [-11.21, -11.17, 28.78], [-4.61, -9.73, 28.78], [-3.84, -11.17, 26.67], [-10.5, -12.4, 26.65], [-8.4, -0.42, 26.65], [-6.02, -1.88, 26.65], [-6.79, -0.42, 24.54], [-4.62, -12.64, 24.55], [-11.2, -11.17, 24.55], [-4.61, -9.71, 24.55], [-3.83, -11.17, 22.46], [-10.5, -12.39, 22.42], [-8.42, -0.42, 22.45], [-6.02, -1.92, 22.41], [-6.79, -0.46, 20.46], [-4.57, -12.59, 20.38], [-11.28, -11.17, 20.17], [-4.58, -9.75, 20.38]], "relaxed_positions_A": [[-6.72, -6.72, 7.99], [-8.96, -8.97, 7.54], [-8.96, -8.97, 10.9], [-6.72, -6.73, 11.08], [-6.7, -6.72, 14.11], [-8.94, -8.96, 14.27], [-8.75, -8.9, 17.82], [-6.68, -6.61, 17.19], [-6.72, -2.24, 7.99], [-8.96, -4.48, 7.54], [-8.96, -4.49, 10.9], [-6.72, -2.24, 11.08], [-6.69, -2.25, 14.22], [-8.93, -4.48, 14.26], [-8.89, -4.41, 17.74], [-6.64, -2.16, 17.55], [-11.2, -6.72, 7.99], [-4.48, -8.97, 7.54], [-4.48, -8.97, 10.9], [-11.2, -6.73, 11.08], [-11.17, -6.71, 14.21], [-4.44, -8.96, 14.28], [-4.58, -8.97, 17.73], [-11.12, -6.78, 17.55], [-2.24, -2.24, 7.99], [-4.48, -4.48, 7.54], [-4.48, -4.49, 10.9], [-2.24, -2.24, 11.08], [-2.21, -2.24, 14.1], [-4.45, -4.48, 14.26], [-4.41, -4.54, 17.74], [-2.2, -2.35, 17.18], [-6.72, -11.2, 7.99], [-4.48, -0.0, 7.54], [-4.48, -0.0, 10.9], [-6.72, -11.21, 11.08], [-6.7, -11.2, 14.08], [-8.94, -13.45, 14.27], [-4.25, -0.05, 17.83], [-6.7, -11.2, 17.14], [-11.2, -11.2, 7.99], [-8.96, -0.0, 7.54], [-8.96, -0.0, 10.9], [-11.2, -11.21, 11.08], [-11.17, -11.2, 14.23], [-8.93, -0.0, 14.28], [-4.6, -13.44, 17.73], [-11.11, -11.21, 17.51], [-3.86, -0.42, 30.8], [-1.61, -1.74, 30.76], [-3.87, -3.11, 30.77], [-1.61, -4.48, 30.76], [-2.34, -3.11, 28.69], [-4.63, -1.86, 28.71], [-2.27, -0.42, 28.71], [-9.11, -12.42, 28.71], [-3.87, -0.42, 26.6], [-1.56, -1.64, 26.59], [-3.95, -3.11, 26.59], [-1.56, -4.57, 26.59], [-2.33, -3.11, 24.48], [-4.63, -1.87, 24.47], [-2.25, -0.42, 24.47], [-9.12, -12.41, 24.47], [-3.86, -0.42, 22.36], [-1.56, -1.65, 22.34], [-3.92, -3.1, 22.35], [-1.58, -4.54, 22.31], [-2.31, -2.98, 20.22], [-4.62, -1.79, 20.26], [-2.31, -0.36, 20.23], [-9.11, -12.44, 20.32], [-8.35, -3.11, 30.8], [-6.09, -4.43, 30.76], [-8.35, -5.8, 30.77], [-6.09, -7.16, 30.76], [-6.82, -5.8, 28.69], [-9.11, -4.55, 28.71], [-6.75, -3.11, 28.71], [-9.11, -1.67, 28.71], [-8.35, -3.11, 26.6], [-6.04, -4.33, 26.59], [-8.43, -5.8, 26.59], [-6.04, -7.26, 26.59], [-6.81, -5.79, 24.48], [-9.12, -4.56, 24.46], [-6.74, -3.11, 24.47], [-9.11, -1.66, 24.48], [-8.34, -3.1, 22.36], [-6.06, -4.35, 22.31], [-8.41, -5.8, 22.35], [-6.04, -7.25, 22.34], [-6.79, -5.92, 20.23], [-9.08, -4.54, 20.33], [-6.81, -3.16, 20.09], [-9.08, -1.68, 20.26], [-8.35, -8.49, 30.8], [-6.09, -9.81, 30.76], [-8.35, -11.18, 30.77], [-6.09, -12.54, 30.76], [-6.82, -11.17, 28.69], [-9.11, -9.93, 28.71], [-6.75, -8.49, 28.71], [-9.11, -7.05, 28.71], [-8.35, -8.49, 26.6], [-6.04, -9.71, 26.59], [-8.43, -11.18, 26.59], [-6.04, -12.64, 26.59], [-6.81, -11.17, 24.49], [-9.12, -9.94, 24.47], [-6.73, -8.48, 24.47], [-9.12, -7.03, 24.47], [-8.34, -8.48, 22.37], [-6.05, -9.76, 22.37], [-8.39, -11.17, 22.36], [-6.05, -12.59, 22.36], [-6.78, -11.18, 20.18], [-9.1, -9.91, 20.32], [-6.79, -8.54, 20.23], [-9.1, -7.11, 20.25], [-3.86, -5.8, 30.8], [-10.57, -7.12, 30.76], [-3.87, -8.49, 30.77], [-10.57, -9.85, 30.76], [-11.3, -8.49, 28.69], [-4.63, -7.24, 28.71], [-2.27, -5.8, 28.71], [-4.63, -4.36, 28.71], [-3.87, -5.8, 26.6], [-10.52, -7.02, 26.59], [-3.95, -8.49, 26.59], [-10.52, -9.95, 26.59], [-11.29, -8.48, 24.49], [-4.63, -7.24, 24.48], [-2.26, -5.79, 24.47], [-4.64, -4.34, 24.45], [-3.86, -5.8, 22.36], [-10.53, -7.02, 22.34], [-3.94, -8.48, 22.39], [-10.54, -9.95, 22.35], [-11.31, -8.45, 20.33], [-4.6, -7.22, 20.26], [-2.32, -5.74, 20.09], [-4.59, -4.36, 20.33], [-3.86, -11.18, 30.8], [-10.57, -12.5, 30.76], [-8.35, -0.42, 30.77], [-6.09, -1.79, 30.76], [-6.82, -0.42, 28.69], [-4.63, -12.61, 28.71], [-11.24, -11.18, 28.71], [-4.63, -9.74, 28.71], [-3.87, -11.18, 26.6], [-10.52, -12.4, 26.59], [-8.43, -0.42, 26.59], [-6.04, -1.88, 26.59], [-6.81, -0.42, 24.49], [-4.63, -12.63, 24.48], [-11.22, -11.17, 24.48], [-4.63, -9.72, 24.48], [-3.86, -11.17, 22.4], [-10.54, -12.4, 22.35], [-8.42, -0.42, 22.39], [-6.05, -1.88, 22.34], [-6.83, -0.44, 20.32], [-4.6, -12.6, 20.33], [-11.3, -11.17, 20.12], [-4.6, -9.75, 20.33]], "largest_force_eV_per_A": 0.027}, "run_times": ["structure search with the learned potential PET-MAD and D3 (168 atoms): 148 s on 16 vCPUs (Intel Xeon).", "r²SCAN+rVV10 relaxation of a slab in our DFT code, 3 runs (48 to 168 atoms): 77 to 808 s each on 16 vCPUs (AMD EPYC, Intel Xeon).", "r²SCAN+rVV10 single point of a slab in our DFT code (168 atoms): 925 s on 60 vCPUs (Intel Xeon).", "r²SCAN+rVV10 single point of a slab in our DFT code, 2 runs (48 to 120 atoms): 50 to 284 s each on 16 vCPUs (AMD EPYC)."]}